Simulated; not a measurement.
{"material": "amorphous Nb₀.₉B₀.₁O₂.₄ on SiGe", "family": "amorphous insulators on silicon, germanium and other cubic channels", "design": {"channel": "SiGe", "host": "Nb", "guest": "B", "share": 0.1, "nitrogen": 0}, "what": "one periodic stack of amorphous Nb₀.₉B₀.₁O₂.₄ and SiGe(001), with two interfaces", "formula": "Nb31B3Ge44O98Si44", "method": "A stack is periodic, with two abrupt interfaces on SiGe(001), and has no native oxide, interlayer, hydrogen or fixed charge. The insulator has just enough extra anions to take the electrons of the faces' cut bonds. The channel is an unstrained, ordered cell of eight atoms, and not a random alloy. The insulator was melted and quenched between the faces by the learned potential PET-MAD, with every mass set to 25 u, under restraints that keep the channel whole, its back bonds free of anions, the anions apart and the film unpolarised. Then r²SCAN relaxed it for up to about eight steps at one k-point, with the channel's inner planes held, and lined up the two sides by the potentials at their atoms. The insulator's edges are medians over 6 cells of the glass alone, which PET-MAD quenched and r²SCAN relaxed. They are from PBE0 with 1/ε∞ of exact exchange, in one snapshot of PET-MAD's zero-point and 300 K vibrations. The channel's edges are HSE06's at r²SCAN's lattice, with the valence edge raised as spin–orbit coupling raises r²SCAN's. The code is our DFT code, but for the channel's lattice and spin–orbit shift and the glass's ε∞, which are VASP's.", "check_against_measurements": {"summary": "This method failed its check, against internal photoemission from one group on 12 channels and photoemission from seven groups on silicon. Between channels, a change in the insulator's conduction edge over the channel's valence edge was 0.68 eV off (root mean square), where 0.5 was allowed and predicting no change gives 0.70. A change of insulator was 0.69 eV off for electrons, against 0.64, and 0.87 for holes, against 0.92. Without silica, both were about twice as far off as predicting no change. Against internal photoemission, the conduction edges of insulators other than silica lay 0.5 eV too low on silicon, on average, and 0.5 eV too high on germanium. Barriers for holes were 0.7 eV too high on average, and Al₂O₃'s and HfO₂'s on silicon 0.9 to 2.3 eV too high. Nine of the alloy channels weren't compared, SiGe among them. The channel's gap, which the barrier for electrons subtracts, is unchecked, as are the density, the permittivity and the bonds.", "properties": {}}, "caveats": ["The potential feels no long-range field, and it sets where the ions near the interface end up, and so the interface's dipole. Melting eight pairs again in r²SCAN moved their mean barriers by up to 0.7 eV, and the standard errors leave that out.", "A stack has a gap if r²SCAN gives it over 0.3 eV at its one k-point. The others are averaged in, and the mean is unsound if they are the majority.", "By our own rule, a cell is partly crystallised if its cations' strongest Bragg peak is over half a perfect crystal's. Glassy ones have 0.15 to 0.4 of it, and some lie between.", "The hybrid's gaps of these glasses can miss those of real films by about 2 eV either way. Silica's is 9.9 eV against a measured 8.9 (Afanas'ev and Stesmans, 2000)."], "this_stack": {"electron_barrier_ev": 0.632, "hole_barrier_ev": 3.818, "r2scan_gap_at_one_k_point_ev": 0.969}, "mean_of_all_stacks": {"electron_barrier_ev": null, "hole_barrier_ev": null, "percent_with_a_gap": 40.0}, "partly_crystallised": false, "strongest_bragg_peak_of_the_cations": 0.264, "mean_atom_of_the_channel_faces": {"bonds_to_insulator_anions": 2.062, "bonds_to_insulator_cations": 0.0, "bonds_along_the_face": 0.0, "share_with_under_four_bonds": 0.0}, "largest_force_left_ev_angstrom": 0.21, "quench_ps": 13.8, "structure_from_learned_potential": {"lattice_angstrom": [[11.106, 0.0, 0.0], [0.0, 11.106, 0.0], [0.0, 0.0, 35.95]], "sites_fractional": [["Si", 0.9741, 0.9815, 0.385], ["Ge", 0.2755, 0.2893, 0.3886], ["Si", 0.0522, 0.5476, 0.3891], ["Ge", 0.2561, 0.7561, 0.3766], ["Si", 0.4812, 0.9437, 0.3913], ["Ge", 0.7642, 0.2623, 0.3797], ["Si", 0.4894, 0.488, 0.3805], ["Ge", 0.6967, 0.6959, 0.3906], ["Si", 0.1267, 0.3885, 0.3492], ["Ge", 0.3858, 0.1172, 0.3557], ["Si", 0.1086, 0.8752, 0.3455], ["Ge", 0.3806, 0.6201, 0.3421], ["Si", 0.6201, 0.3738, 0.3442], ["Ge", 0.8838, 0.123, 0.3441], ["Si", 0.6144, 0.857, 0.3483], ["Ge", 0.8796, 0.6224, 0.3521], ["Si", 0.0089, 0.2556, 0.3096], ["Ge", 0.2463, 0.0066, 0.3118], ["Si", 0.995, 0.7451, 0.3087], ["Ge", 0.2452, 0.5, 0.3069], ["Si", 0.4993, 0.2407, 0.3101], ["Ge", 0.743, 0.9947, 0.3102], ["Si", 0.5023, 0.7467, 0.3064], ["Ge", 0.751, 0.5025, 0.3095], ["Si", 0.1223, 0.125, 0.2703], ["Ge", 0.3778, 0.375, 0.2703], ["Si", 0.1223, 0.625, 0.2703], ["Ge", 0.3778, 0.875, 0.2703], ["Si", 0.6223, 0.125, 0.2703], ["Ge", 0.8778, 0.375, 0.2703], ["Si", 0.6223, 0.625, 0.2703], ["Ge", 0.8778, 0.875, 0.2703], ["Si", 0.0027, 0.0, 0.2317], ["Ge", 0.2472, 0.25, 0.2317], ["Si", 0.0027, 0.5, 0.2317], ["Ge", 0.2472, 0.75, 0.2317], ["Si", 0.5027, 0.0, 0.2317], ["Ge", 0.7472, 0.25, 0.2317], ["Si", 0.5027, 0.5, 0.2317], ["Ge", 0.7472, 0.75, 0.2317], ["Si", 0.1223, 0.375, 0.1931], ["Ge", 0.3778, 0.125, 0.1931], ["Si", 0.1223, 0.875, 0.1931], ["Ge", 0.3778, 0.625, 0.1931], ["Si", 0.6223, 0.375, 0.1931], ["Ge", 0.8778, 0.125, 0.1931], ["Si", 0.6223, 0.875, 0.1931], ["Ge", 0.8778, 0.625, 0.1931], ["Si", 0.0027, 0.25, 0.1545], ["Ge", 0.2472, 0.0, 0.1545], ["Si", 0.0027, 0.75, 0.1545], ["Ge", 0.2472, 0.5, 0.1545], ["Si", 0.5027, 0.25, 0.1545], ["Ge", 0.7472, 0.0, 0.1545], ["Si", 0.5027, 0.75, 0.1545], ["Ge", 0.7472, 0.5, 0.1545], ["Si", 0.1223, 0.125, 0.1159], ["Ge", 0.3778, 0.375, 0.1159], ["Si", 0.1223, 0.625, 0.1159], ["Ge", 0.3778, 0.875, 0.1159], ["Si", 0.6223, 0.125, 0.1159], ["Ge", 0.8778, 0.375, 0.1159], ["Si", 0.6223, 0.625, 0.1159], ["Ge", 0.8778, 0.875, 0.1159], ["Si", 0.9985, 0.0053, 0.0791], ["Ge", 0.2466, 0.2503, 0.077], ["Si", 0.0053, 0.5046, 0.0758], ["Ge", 0.2487, 0.7481, 0.0747], ["Si", 0.4968, 0.0087, 0.078], ["Ge", 0.7462, 0.246, 0.077], ["Si", 0.5007, 0.5019, 0.0763], ["Ge", 0.7448, 0.7517, 0.0772], ["Si", 0.1289, 0.3807, 0.0367], ["Ge", 0.3959, 0.1495, 0.0378], ["Si", 0.1117, 0.8801, 0.0414], ["Ge", 0.3933, 0.6344, 0.0339], ["Si", 0.61, 0.3609, 0.0402], ["Ge", 0.8812, 0.1285, 0.0383], ["Si", 0.6189, 0.8853, 0.041], ["Ge", 0.8897, 0.6436, 0.0388], ["Si", 0.0148, 0.2432, 0.0001], ["Ge", 0.2314, 0.0313, 0.0106], ["Si", 0.9877, 0.7887, 0.9955], ["Ge", 0.2894, 0.4791, 0.9975], ["Si", 0.5243, 0.3, 0.9811], ["Ge", 0.7654, 0.9827, 0.0008], ["Si", 0.4997, 0.7888, 0.9958], ["Ge", 0.7517, 0.4958, 0.0133], ["O", 0.9265, 0.9814, 0.8341], ["O", 0.8147, 0.6386, 0.5073], ["O", 0.6747, 0.9198, 0.5677], ["O", 0.8887, 0.1286, 0.4537], ["Nb", 0.9249, 0.5495, 0.5449], ["O", 0.7774, 0.473, 0.4406], ["Nb", 0.1445, 0.6114, 0.699], ["O", 0.0675, 0.7535, 0.7041], ["O", 0.7521, 0.4862, 0.912], ["O", 0.5043, 0.0105, 0.9017], ["Nb", 0.1476, 0.1504, 0.9287], ["O", 0.8365, 0.631, 0.7732], ["O", 0.5375, 0.6284, 0.6846], ["O", 0.7218, 0.7163, 0.439], ["O", 0.6303, 0.8436, 0.7119], ["O", 0.0796, 0.738, 0.9676], ["O", 0.2124, 0.3935, 0.5903], ["O", 0.7843, 0.1882, 0.911], ["O", 0.5208, 0.4006, 0.6774], ["Nb", 0.6657, 0.3743, 0.5551], ["O", 0.3014, 0.6151, 0.5476], ["O", 0.0216, 0.9182, 0.7523], ["O", 0.0747, 0.0328, 0.4139], ["O", 0.0553, 0.6824, 0.7752], ["O", 0.1828, 0.3098, 0.9241], ["O", 0.7221, 0.8386, 0.6399], ["O", 0.2305, 0.9602, 0.8366], ["O", 0.2318, 0.9916, 0.9606], ["Nb", 0.4447, 0.6482, 0.8589], ["O", 0.7394, 0.4329, 0.8099], ["Nb", 0.2149, 0.5449, 0.595], ["O", 0.3969, 0.5615, 0.6131], ["Nb", 0.6282, 0.871, 0.7659], ["O", 0.6215, 0.7395, 0.7977], ["O", 0.3816, 0.8603, 0.9796], ["Nb", 0.0126, 0.5182, 0.7847], ["O", 0.0484, 0.5095, 0.7241], ["O", 0.6651, 0.6295, 0.6279], ["O", 0.5682, 0.6923, 0.5644], ["O", 0.5716, 0.2248, 0.8807], ["O", 0.7409, 0.5472, 0.6965], ["Nb", 0.4079, 0.6599, 0.7625], ["O", 0.8481, 0.9408, 0.4074], ["O", 0.9885, 0.4601, 0.5113], ["O", 0.8487, 0.4049, 0.9845], ["O", 0.713, 0.0401, 0.8611], ["O", 0.6873, 0.433, 0.5068], ["Nb", 0.7448, 0.041, 0.439], ["O", 0.0621, 0.5918, 0.5739], ["Nb", 0.0651, 0.1552, 0.4514], ["Nb", 0.739, 0.0482, 0.5396], ["Nb", 0.7816, 0.2918, 0.7799], ["O", 0.3669, 0.8548, 0.4012], ["O", 0.5832, 0.9707, 0.4227], ["Nb", 0.95, 0.0283, 0.7843], ["O", 0.7856, 0.652, 0.8546], ["O", 0.9868, 0.505, 0.4276], ["O", 0.3279, 0.5682, 0.8875], ["O", 0.019, 0.1054, 0.8974], ["Nb", 0.5808, 0.125, 0.8381], ["O", 0.2653, 0.0955, 0.8982], ["Nb", 0.903, 0.5603, 0.8861], ["Nb", 0.463, 0.5945, 0.5375], ["Nb", 0.6819, 0.6506, 0.9348], ["Nb", 0.3513, 0.9532, 0.8727], ["O", 0.4118, 0.3915, 0.9774], ["O", 0.5552, 0.5531, 0.8352], ["O", 0.3179, 0.064, 0.7614], ["Nb", 0.2584, 0.1047, 0.803], ["O", 0.6449, 0.3064, 0.9531], ["O", 0.2239, 0.52, 0.9547], ["O", 0.5592, 0.6567, 0.8999], ["Nb", 0.7046, 0.766, 0.5918], ["Nb", 0.8719, 0.1098, 0.8672], ["Nb", 0.7156, 0.5964, 0.8122], ["O", 0.534, 0.6174, 0.4897], ["Nb", 0.6927, 0.7266, 0.6795], ["O", 0.479, 0.1716, 0.9612], ["O", 0.8065, 0.8764, 0.767], ["O", 0.8411, 0.688, 0.9219], ["O", 0.3492, 0.6428, 0.8097], ["O", 0.8168, 0.4409, 0.5694], ["O", 0.131, 0.1509, 0.989], ["O", 0.4966, 0.4364, 0.5455], ["O", 0.1848, 0.26, 0.4288], ["O", 0.8877, 0.3397, 0.4019], ["O", 0.8369, 0.1337, 0.7635], ["O", 0.8745, 0.8764, 0.9842], ["B", 0.307, 0.8969, 0.9512], ["O", 0.6878, 0.1812, 0.4162], ["O", 0.4374, 0.8186, 0.8532], ["O", 0.8907, 0.0504, 0.5451], ["O", 0.5991, 0.7761, 0.9626], ["O", 0.1943, 0.4032, 0.8568], ["O", 0.7034, 0.0091, 0.4887], ["O", 0.1547, 0.6464, 0.3999], ["O", 0.163, 0.4481, 0.7936], ["O", 0.3083, 0.8574, 0.9159], ["O", 0.5953, 0.0044, 0.7917], ["O", 0.9629, 0.526, 0.8347], ["O", 0.2767, 0.2769, 0.8093], ["O", 0.843, 0.7117, 0.5751], ["Nb", 0.5333, 0.5184, 0.6374], ["O", 0.8697, 0.2243, 0.8326], ["Nb", 0.6136, 0.4691, 0.7159], ["O", 0.6739, 0.2064, 0.5515], ["O", 0.4493, 0.8151, 0.756], ["O", 0.5398, 0.5467, 0.7576], ["O", 0.1719, 0.577, 0.6479], ["O", 0.6894, 0.3332, 0.7376], ["Nb", 0.9364, 0.7675, 0.7458], ["B", 0.8818, 0.4387, 0.4247], ["B", 0.2135, 0.3745, 0.8207], ["O", 0.0846, 0.1225, 0.7914], ["O", 0.0665, 0.5965, 0.8984], ["O", 0.9229, 0.3767, 0.7698], ["O", 0.9679, 0.2449, 0.9569], ["O", 0.6947, 0.0334, 0.9595], ["O", 0.5802, 0.5796, 0.4027], ["O", 0.2926, 0.6181, 0.7266], ["Nb", 0.1899, 0.4826, 0.9048], ["O", 0.9444, 0.397, 0.9017], ["O", 0.4139, 0.0841, 0.8362], ["O", 0.6286, 0.2339, 0.8043], ["O", 0.6084, 0.4053, 0.6058], ["Nb", 0.5986, 0.1251, 0.9254], ["O", 0.1292, 0.0937, 0.4895], ["Nb", 0.7029, 0.5853, 0.4747], ["Nb", 0.8229, 0.3389, 0.9361], ["O", 0.3924, 0.4007, 0.4019], ["O", 0.8446, 0.7444, 0.7021], ["O", 0.6568, 0.5566, 0.9772]]}, "structure_after_r2scan": {"lattice_angstrom": [[11.106, 0.0, 0.0], [0.0, 11.106, 0.0], [0.0, 0.0, 35.95]], "sites_fractional": [["Si", 0.9728, 0.984, 0.3857], ["Ge", 0.2785, 0.2935, 0.3881], ["Si", 0.0523, 0.5494, 0.389], ["Ge", 0.2545, 0.7599, 0.3771], ["Si", 0.479, 0.9471, 0.3904], ["Ge", 0.7606, 0.2666, 0.3804], ["Si", 0.4911, 0.4914, 0.3805], ["Ge", 0.699, 0.6998, 0.3887], ["Si", 0.1299, 0.3912, 0.3496], ["Ge", 0.3841, 0.1204, 0.3564], ["Si", 0.1065, 0.8766, 0.3459], ["Ge", 0.3795, 0.6241, 0.3428], ["Si", 0.6185, 0.3745, 0.3439], ["Ge", 0.8835, 0.1282, 0.3454], ["Si", 0.6122, 0.8586, 0.348], ["Ge", 0.8805, 0.6235, 0.3525], ["Si", 0.0096, 0.2577, 0.3095], ["Ge", 0.2463, 0.0067, 0.3119], ["Si", 0.9948, 0.7459, 0.3086], ["Ge", 0.2465, 0.5015, 0.3067], ["Si", 0.4982, 0.2404, 0.3098], ["Ge", 0.7446, 0.9954, 0.3105], ["Si", 0.5022, 0.7472, 0.306], ["Ge", 0.7517, 0.5024, 0.3094], ["Si", 0.1223, 0.125, 0.2703], ["Ge", 0.3778, 0.375, 0.2703], ["Si", 0.1223, 0.625, 0.2703], ["Ge", 0.3778, 0.875, 0.2703], ["Si", 0.6223, 0.125, 0.2703], ["Ge", 0.8778, 0.375, 0.2703], ["Si", 0.6223, 0.625, 0.2703], ["Ge", 0.8778, 0.875, 0.2703], ["Si", 0.0027, 0.0, 0.2317], ["Ge", 0.2472, 0.25, 0.2317], ["Si", 0.0027, 0.5, 0.2317], ["Ge", 0.2472, 0.75, 0.2317], ["Si", 0.5027, 0.0, 0.2317], ["Ge", 0.7472, 0.25, 0.2317], ["Si", 0.5027, 0.5, 0.2317], ["Ge", 0.7472, 0.75, 0.2317], ["Si", 0.1223, 0.375, 0.1931], ["Ge", 0.3778, 0.125, 0.1931], ["Si", 0.1223, 0.875, 0.1931], ["Ge", 0.3778, 0.625, 0.1931], ["Si", 0.6223, 0.375, 0.1931], ["Ge", 0.8778, 0.125, 0.1931], ["Si", 0.6223, 0.875, 0.1931], ["Ge", 0.8778, 0.625, 0.1931], ["Si", 0.0027, 0.25, 0.1545], ["Ge", 0.2472, 0.0, 0.1545], ["Si", 0.0027, 0.75, 0.1545], ["Ge", 0.2472, 0.5, 0.1545], ["Si", 0.5027, 0.25, 0.1545], ["Ge", 0.7472, 0.0, 0.1545], ["Si", 0.5027, 0.75, 0.1545], ["Ge", 0.7472, 0.5, 0.1545], ["Si", 0.1223, 0.125, 0.1159], ["Ge", 0.3778, 0.375, 0.1159], ["Si", 0.1223, 0.625, 0.1159], ["Ge", 0.3778, 0.875, 0.1159], ["Si", 0.6223, 0.125, 0.1159], ["Ge", 0.8778, 0.375, 0.1159], ["Si", 0.6223, 0.625, 0.1159], ["Ge", 0.8778, 0.875, 0.1159], ["Si", 0.0008, 0.0019, 0.0793], ["Ge", 0.2493, 0.2477, 0.0769], ["Si", 0.0064, 0.5032, 0.0757], ["Ge", 0.2509, 0.7454, 0.0753], ["Si", 0.499, 0.0066, 0.0777], ["Ge", 0.7476, 0.2447, 0.0775], ["Si", 0.5011, 0.499, 0.0762], ["Ge", 0.7479, 0.7489, 0.0777], ["Si", 0.1315, 0.3781, 0.0362], ["Ge", 0.4005, 0.1472, 0.0365], ["Si", 0.1139, 0.8743, 0.0417], ["Ge", 0.3918, 0.6278, 0.033], ["Si", 0.6121, 0.3585, 0.0402], ["Ge", 0.8817, 0.1256, 0.0387], ["Si", 0.6231, 0.8813, 0.041], ["Ge", 0.8906, 0.6411, 0.038], ["Si", 0.021, 0.2347, 0.0016], ["Ge", 0.2364, 0.0243, 0.0135], ["Si", 0.9913, 0.7831, 0.9961], ["Ge", 0.2918, 0.4714, 0.9953], ["Si", 0.5285, 0.2928, 0.9821], ["Ge", 0.7711, 0.9767, 0.0015], ["Si", 0.5044, 0.7799, 0.9975], ["Ge", 0.7535, 0.4923, 0.0143], ["O", 0.9241, 0.9493, 0.8387], ["O", 0.8234, 0.6582, 0.5076], ["O", 0.6823, 0.9377, 0.5708], ["O", 0.8886, 0.1343, 0.4515], ["Nb", 0.9224, 0.5606, 0.5465], ["O", 0.7815, 0.4803, 0.4441], ["Nb", 0.1551, 0.5859, 0.7011], ["O", 0.0664, 0.7208, 0.7085], ["O", 0.7676, 0.4715, 0.9108], ["O", 0.5091, 0.0061, 0.9017], ["Nb", 0.153, 0.1312, 0.9309], ["O", 0.8422, 0.5863, 0.7706], ["O", 0.5461, 0.6342, 0.7009], ["O", 0.7276, 0.7229, 0.4376], ["O", 0.6497, 0.8566, 0.7134], ["O", 0.0731, 0.724, 0.9666], ["O", 0.2088, 0.3977, 0.5865], ["O", 0.7961, 0.1894, 0.9108], ["O", 0.5113, 0.4004, 0.683], ["Nb", 0.6743, 0.3875, 0.5573], ["O", 0.3063, 0.6215, 0.5513], ["O", 0.03, 0.8742, 0.7608], ["O", 0.0751, 0.0226, 0.4162], ["O", 0.0583, 0.6463, 0.779], ["O", 0.1891, 0.2892, 0.9272], ["O", 0.7367, 0.8399, 0.6436], ["O", 0.2442, 0.9341, 0.8389], ["O", 0.237, 0.9827, 0.9628], ["Nb", 0.4357, 0.6184, 0.8567], ["O", 0.7483, 0.3931, 0.8084], ["Nb", 0.2128, 0.5466, 0.5958], ["O", 0.3914, 0.5517, 0.6198], ["Nb", 0.6347, 0.8513, 0.7674], ["O", 0.6222, 0.6975, 0.7882], ["O", 0.3857, 0.8571, 0.9842], ["Nb", 0.018, 0.4823, 0.787], ["O", 0.0666, 0.4776, 0.726], ["O", 0.6202, 0.6629, 0.6326], ["O", 0.561, 0.7118, 0.5657], ["O", 0.5817, 0.2191, 0.8792], ["O", 0.7272, 0.5242, 0.6816], ["Nb", 0.4433, 0.6427, 0.7557], ["O", 0.8469, 0.9426, 0.4076], ["O", 0.9819, 0.4662, 0.5138], ["O", 0.8515, 0.3956, 0.9869], ["O", 0.7153, 0.0258, 0.8691], ["O", 0.6991, 0.4512, 0.5113], ["Nb", 0.7418, 0.047, 0.4379], ["O", 0.0613, 0.6025, 0.5746], ["Nb", 0.0644, 0.1558, 0.45], ["Nb", 0.7419, 0.0609, 0.5391], ["Nb", 0.7921, 0.2529, 0.7771], ["O", 0.3651, 0.8591, 0.402], ["O", 0.5822, 0.9745, 0.4219], ["Nb", 0.9555, 0.9905, 0.7889], ["O", 0.7855, 0.6216, 0.8484], ["O", 0.9887, 0.5079, 0.4282], ["O", 0.3103, 0.544, 0.8809], ["O", 0.0208, 0.0869, 0.9006], ["Nb", 0.5881, 0.1071, 0.8404], ["O", 0.2667, 0.0735, 0.8989], ["Nb", 0.9067, 0.5593, 0.8853], ["Nb", 0.4666, 0.6088, 0.5379], ["Nb", 0.6737, 0.6386, 0.9331], ["Nb", 0.3632, 0.9351, 0.8763], ["O", 0.4184, 0.3875, 0.9762], ["O", 0.5588, 0.5193, 0.837], ["O", 0.3278, 0.0392, 0.7635], ["Nb", 0.2652, 0.0755, 0.8051], ["O", 0.6544, 0.2955, 0.9542], ["O", 0.2221, 0.5065, 0.9516], ["O", 0.5495, 0.6197, 0.9003], ["Nb", 0.6962, 0.7844, 0.5949], ["Nb", 0.8778, 0.0866, 0.87], ["Nb", 0.7041, 0.5509, 0.8098], ["O", 0.543, 0.6273, 0.4905], ["Nb", 0.6919, 0.7271, 0.6823], ["O", 0.4869, 0.1663, 0.9598], ["O", 0.8136, 0.8382, 0.7714], ["O", 0.829, 0.6859, 0.9163], ["O", 0.3814, 0.6217, 0.8032], ["O", 0.821, 0.4528, 0.5749], ["O", 0.1334, 0.1393, 0.9909], ["O", 0.5066, 0.4548, 0.5494], ["O", 0.1868, 0.2578, 0.4278], ["O", 0.8818, 0.3476, 0.4025], ["O", 0.8428, 0.0923, 0.7642], ["O", 0.8783, 0.871, 0.9839], ["B", 0.3147, 0.8894, 0.9546], ["O", 0.6832, 0.1901, 0.4179], ["O", 0.4368, 0.7885, 0.8573], ["O", 0.8937, 0.0631, 0.5437], ["O", 0.5928, 0.7626, 0.9615], ["O", 0.1787, 0.3657, 0.8601], ["O", 0.7047, 0.0196, 0.4888], ["O", 0.1552, 0.6477, 0.4002], ["O", 0.1697, 0.4172, 0.797], ["O", 0.3207, 0.844, 0.9201], ["O", 0.6124, 0.9641, 0.8021], ["O", 0.9642, 0.4901, 0.8356], ["O", 0.2796, 0.2464, 0.8142], ["O", 0.8258, 0.7119, 0.5788], ["Nb", 0.5327, 0.516, 0.6418], ["O", 0.878, 0.1912, 0.8325], ["Nb", 0.6333, 0.4447, 0.7154], ["O", 0.682, 0.2199, 0.5519], ["O", 0.4615, 0.8058, 0.7539], ["O", 0.5651, 0.5019, 0.7605], ["O", 0.1681, 0.5613, 0.6492], ["O", 0.7147, 0.305, 0.7328], ["Nb", 0.9365, 0.7268, 0.7495], ["B", 0.882, 0.4446, 0.4259], ["B", 0.212, 0.3415, 0.8246], ["O", 0.0897, 0.0856, 0.7948], ["O", 0.0684, 0.6022, 0.8927], ["O", 0.9354, 0.3355, 0.7702], ["O", 0.9732, 0.2353, 0.9583], ["O", 0.7029, 0.0278, 0.959], ["O", 0.5855, 0.5822, 0.4022], ["O", 0.3091, 0.6002, 0.726], ["Nb", 0.1665, 0.4611, 0.9047], ["O", 0.9774, 0.4107, 0.9101], ["O", 0.4236, 0.0631, 0.8372], ["O", 0.6377, 0.1981, 0.8011], ["O", 0.6113, 0.4159, 0.6098], ["Nb", 0.6118, 0.1229, 0.9256], ["O", 0.1222, 0.1068, 0.4909], ["Nb", 0.7119, 0.6027, 0.4748], ["Nb", 0.8346, 0.334, 0.9385], ["O", 0.3946, 0.4045, 0.4027], ["O", 0.8409, 0.7121, 0.705], ["O", 0.6632, 0.5447, 0.9752]]}, "definitions": "The barrier for holes is the channel's valence edge less the insulator's, and that for electrons is the insulator's conduction edge less the channel's. By our own rule, the glass's valence edge passes over one filled level for every 20 anions, which in oxides usually puts it 0.2 to 0.7 eV under the highest, and with nitrogen can put it further. Its conduction edge passes over up to as many empty levels that are spread over fewer than ten atoms.", "notes_on_the_results": {"why_null": "Most of this design's stacks have no gap, so charge can cross their interfaces and pin the line-up. The mean barriers are left null, as are those of each stack with no gap."}, "run_times": ["r²SCAN and HSE06 on the channel's crystal in our DFT code (8 atoms): 40 s on 16 vCPUs (AMD EPYC).", "melt, quench and vibrations of the glass with PET-MAD, 6 runs (102 atoms): 2,247 to 5,126 s each on 4 vCPUs (AMD EPYC).", "r²SCAN relaxation of the glass in our DFT code, 6 runs (102 atoms): 232 to 1,225 s each on 16 vCPUs (AMD EPYC, Intel Xeon).", "levels of the glass in our DFT code, once with HSE06 and twice with dielectric-dependent PBE0, 6 runs (102 atoms): 323 to 608 s each on 16 vCPUs (AMD EPYC, Intel Xeon).", "melt and quench of the insulator on the channel with PET-MAD, 10 runs (220 atoms): 597 to 1,780 s each on 16 vCPUs (AMD EPYC, Intel Xeon).", "r²SCAN relaxation of the stack in our DFT code, 10 runs (220 atoms): 299 to 1,077 s each on 16 vCPUs (AMD EPYC, Intel Xeon)."]}